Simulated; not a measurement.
{"formula": "La5InGe2", "space_group": "I4/mcm", "property": "electric field gradients and quadrupole couplings", "method": {"name": "r²SCAN", "program": "dft", "known_error": "These runs use the DFT code's usual PAW data, as the ground state did."}, "notes": ["The gradients are for atoms at rest. Vzz is the tensor's principal value of largest size. A coupling is the size of eQVzz/h, for the isotope's tabulated quadrupole moment Q (Stone, IAEA, INDC(NDS)-0833, 2021). A site's number counts its element's sites in the structure's order.", "Spin–orbit coupling is left out, which can move the gradients at and beside In. In our tests it moved some heavy elements' by next to nothing, and Bi's in Bi₂Se₃ by over half.", "The gradients are those of the magnetic state, whose order, uneven filling of the orbitals or slight distortion can give a site a gradient or an asymmetry that the structure's symmetry forbids. Where it makes a site's atoms differ, the largest is given. An NQR line leaves out the hyperfine field of that order, which would split it."], "caution": "Some of these results are doubtful; see the notes after them.", "structure": {"cell": {"a": 8.364, "c": 14.584}, "sites": [["La", "4c", 0, 0, 0], ["La", "16l", 0.1611, 0.6611, 0.1393], ["In", "4a", 0, 0, 0.25], ["Ge", "8h", 0.3549, 0.8549, 0]], "relaxed_in": "r²SCAN", "starting_structure": "a calculated one from the Alexandria database"}, "values": {"sites": {"La1": {"Vzz_1e21_V_per_m2": 13.8, "asymmetry": 0.0, "isotope": "139La", "quadrupole_coupling_size_MHz": 68.9, "highest_NQR_line_MHz": 14.8}, "La2": {"Vzz_1e21_V_per_m2": 3.1, "asymmetry": 0.62, "isotope": "139La", "quadrupole_coupling_size_MHz": 15.4, "highest_NQR_line_MHz": 3.18}, "In": {"Vzz_1e21_V_per_m2": -0.69, "asymmetry": 0.0, "Vzz_axis": "along c (towards a neighbouring La)", "isotope": "115In", "quadrupole_coupling_size_MHz": 12.9, "highest_NQR_line_MHz": 2.14}, "Ge": {"Vzz_1e21_V_per_m2": 4.85, "asymmetry": 0.89, "isotope": "73Ge", "quadrupole_coupling_size_MHz": 23.0, "highest_NQR_line_MHz": 3.57}}}, "ground_state": {"method": "r²SCAN", "program": "dft", "energy_above_hull_meV_per_atom": 21, "magnetic_order": "ferromagnetic", "kind_of_order_is_decided_in_this_method": false}, "notes_on_the_results": {"notes": ["At In, a coarser mesh of k-points changes the gradient by 8%.", "By Löwdin's projections in the DFT code, In's p orbital along the axis of Vzz holds 0.88 electrons, and the two across it 0.90 each on average. These counts move charge from anions to cations, so they compare only between sites with like neighbours, and to about 0.03 electron. In our tests an imbalance of under 0.2 electron followed the gradient poorly.", "At La1, La2 and Ge, a coarser mesh of k-points may change the gradient by up to a quarter, or by 0.04 × 10²¹ V/m² where it is small.", "Where the asymmetry is near 1, Vzz's sign and axis say little.", "The remaining notes are on the crystal's structure and ground state.", "DFT often gives a metal weak moments that the real one lacks, so this one's may not be real."]}, "run_times": {"this_property": ["r²SCAN single point with electric field gradients (16 atoms, 432 k-points, spin-polarised): 5.7 min on 16 vCPUs (Intel Xeon).", "r²SCAN single point with electric field gradients on a coarser k-mesh as a check (16 atoms, 200 k-points, spin-polarised): 6.8 min on 4 vCPUs (Intel Xeon).", "r²SCAN single point, 2 runs (16 atoms, 200 k-points, spin-polarised): 54 s to 1.8 min each on 16 vCPUs (AMD EPYC).", "Together these used 2.7 vCPU-hours."]}}